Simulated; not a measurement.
{"step": "Co(CH2CHCH2)(CO)3* → Co(CH2CHCH2)(CO)2* + CO*", "face": "CoSi(100)", "about": "Part of a network of reactions for the thermal atomic layer deposition of CoSi on itself. The slab was cut from the crystal at rev-vdW-DF2's lattice (a = 4.419 Å), and is 7.5 Å thick, with its lowest 50% of atoms held and Co and Si outermost. In rev-vdW-DF2 it had the lowest surface energy, by only 1 to 3%, of 29 endings of 6 low-index faces that aren't polar, each in its smallest cell, at chemical potentials midway between those of the film's equilibria with its two neighbouring solids. In rev-vdW-DF2's tests of this slab with Cl, CO and an adatom, a finer k-mesh than the energies' moved an energy of adsorption by up to 0.008 eV (0.5%), a wider cell (where the site was the same) by 0.005 eV (0.3%), and more held layers by 0.01 eV (0.7%), where the percentages are of those energies' mean size. The clean slab has no moment in rev-vdW-DF2, but r²SCAN+rVV10 has a magnetic state that is 20 meV an atom lower, which isn't used.", "method": "Plane-wave PAW DFT in our DFT code. rev-vdW-DF2 made the structures and vibrations, from starts that learned potentials proposed, and r²SCAN+rVV10, optB88-vdW and RPBE are single points on those structures. optB88-vdW is close kin to rev-vdW-DF2, so their agreement shows little, and RPBE has no dispersion, so it binds large fragments too weakly. A star marks what is adsorbed. Each fragment is alone in its cell on a clean face, where a film that grows is crowded and rough. Energies are electronic, with no zero-point energy unless they say so. The slab is Co64Si64, with its lowest 64 atoms held, in a cell of 1.56 nm² by 25 Å, with a dipole correction. Its k-mesh is 2×2 shifted for structures and 2×2 shifted for energies, which are extrapolated from a Gaussian smearing of 0.2 eV. Each energy had a search for lower electronic states. rev-vdW-DF2's also tested for a magnet, and the other methods have spin only where it found one. Wavenumbers are with the slab held still, so by the reduced mass the stretch of a bond to one of its atoms is too low, by up to about half where that atom is much the lighter. Reactants and products are each at their lowest found, and apart, from runs that aren't among those timed here. For a metal complex that any cycle doses, a whole silane, H2, O2, O3 and N2O, that is only among the forms in which it lands from the gas. Free molecules and solids were relaxed in rev-vdW-DF2 too, in cells and meshes of their own, and each method has one cutoff for them and the slab. Atoms count as bonded within 1.22 times the sum of their covalent radii plus 0.1 Å, and hollows of different stacking aren't told apart.", "search": "The learned potential PET-MAD began 18 scans and 40 guesses with the bonds half made, and refined the lowest, which it also tried at 24 other places. Another learned potential climbed from 32 copies of the lowest tops. DFT tried 3 of the lowest paths, and a lower one may exist. Moves between sites and conformers are taken to be faster than the step. One calculator jumped between all these structures, which is the likely cause of any warning on its trajectory's energy.", "known_errors": ["Against 15 barriers of small molecules on Ru, Rh, Ir and NiAl, derived from measurements (three are those of functionals that match molecular beams, one of them RPBE), the mean absolute error was 0.41 eV (46% of the mean size) in rev-vdW-DF2, 0.50 (55%) in r²SCAN+rVV10, 0.35 (39%) in optB88-vdW and 0.16 (18%) in RPBE. On average rev-vdW-DF2 put the 7 from the gas 0.56 eV (77%) too low, the 5 splittings on the surface 0.29 eV (31%) too low and the 3 recombinations 0.28 eV (22%) too high. In rev-vdW-DF2, 29 differences between them of over 0.2 eV (0.87 on average) were 58% off, and 86% had the right sign. So rev-vdW-DF2 missed our pass mark (0.2 eV and 25%, with differences under 50% off and 85% right in sign). RPBE met it. Trends between faces are barely tested. No measured case had a halogen, a precursor or a large ligand, or was on Mo or a silicide.", "In all 26 whole reactions that were checked against tabulated enthalpies (of metal halides, carbonyls and RuO₄), all four methods put the way from the gaseous precursor to the film too far uphill, by a mean 1.6 to 1.9 eV a molecule (47% to 57% of the mean size). Their spread doesn't show this error, and how it's shared among the steps is unknown.", "A random 162 steps were searched again on PET-MAD alone, about three times as hard and from another seed. In rev-vdW-DF2 its top was over 0.1 eV lower (about 14% of a typical barrier) in 24, and that much higher in 11. Only 10 of the lower ones were converged saddles that lead to the products, and those were at most 0.5 eV lower.", "As a test of the program alone, VASP made r²SCAN+rVV10 single points on the same structures for 1099 steps of smaller fragments without spin. Its barriers differed from our DFT code's by a mean 0.004 eV (0.6% of their mean size), and by at most 0.03."], "outcome": "The top is a saddle that was converged on DFT's forces, with a negative curvature along its mode. DFT relaxations from its two sides gave the structures before and after it. Those could stop at 0.05 eV/Å, so either may be a shelf and no true minimum. The Co–C distance is already 2.38 Å in the minimum before this saddle, which is past what counts as a bond. DFT also followed that first stretch, and its top lies 0.19 eV lower in rev-vdW-DF2, though that is no converged saddle.", "top_above_the_reactants_eV": {"rev-vdW-DF2": 0.36, "r²SCAN+rVV10": 0.41, "optB88-vdW": 0.27, "RPBE": 0.05, "range": "0.36 eV, 132% of their mean size (0.14 eV without RPBE)"}, "top_above_the_free_molecule_eV": {"rev-vdW-DF2": -1.65, "r²SCAN+rVV10": -1.93, "optB88-vdW": -1.68, "RPBE": -0.12, "range": "1.81 eV, 135% of their mean size (0.28 eV without RPBE)", "signs": "agree"}, "reaction_energy_eV": {"rev-vdW-DF2": -1.94, "r²SCAN+rVV10": -1.96, "optB88-vdW": -1.92, "RPBE": -2.08, "range": "0.16 eV, 8% of their mean size (0.04 eV without RPBE)", "signs": "agree"}, "rates": {"about": "By transition-state theory, at kT/h over the highest in free energy of the top and the two sides, with no tunnelling, diffusion or count of equivalent paths. Where two fragments meet, a constant is per site, and is to be multiplied by both coverages. The adsorbate's atoms vibrate harmonically on a rigid slab, with imaginary modes and those under 50 cm⁻¹ raised to that, which understates the entropy of what is loosely bound.", "°C": [200, 300, 400], "forward": {"rev-vdW-DF2_zero_point_change_to_the_top_eV": -0.02, "rev-vdW-DF2_prefactor_over_the_top_at_300_°C_per_s": "3.4e+13", "log10_rate_constant_per_s": {"rev-vdW-DF2": [9.9, 10.6, 11.1], "r²SCAN+rVV10": [9.3, 10.1, 10.7], "optB88-vdW": [10.9, 11.4, 11.7], "RPBE": [13.0, 13.1, 13.1], "range": [3.7, 3.0, 2.4], "range_without_RPBE": [1.6, 1.3, 1.0]}}, "backward": {"rev-vdW-DF2_zero_point_change_to_the_top_eV": 0.01, "rev-vdW-DF2_prefactor_over_the_top_at_300_°C_per_s": "4.1e+12", "log10_rate_constant_per_s": {"rev-vdW-DF2": [-12.0, -7.7, -4.6], "r²SCAN+rVV10": [-12.8, -8.3, -5.2], "optB88-vdW": [-10.9, -6.8, -3.9], "RPBE": [-10.4, -6.5, -3.7], "range": [2.4, 1.8, 1.5], "range_without_RPBE": [1.9, 1.5, 1.3]}}, "from_the_gas": {"about": "Of an ideal gas that is trapped at every collision, and then either leaves or takes this step, on 15 sites a nm².", "collisions_per_site_and_s_at_10_Pa": [6000.0, 5400.0, 5000.0], "log10_chance_per_collision": {"rev-vdW-DF2": [0.0, 0.0, 0.0], "r²SCAN+rVV10": [0.0, 0.0, 0.0], "optB88-vdW": [0.0, 0.0, 0.0], "RPBE": [-5.2, -5.4, -5.4], "range": [5.2, 5.4, 5.4], "range_without_RPBE": [0.0, 0.0, 0.0]}}}, "in_rev-vdW-DF2": {"apart": {"Co(CH2CHCH2)(CO)3*": "Co to 2 Co and 1 Si; C to 1 Co (×2); C to 1 Co and 1 Si; O to 1 Si", "Co(CH2CHCH2)(CO)2*": "Co to 3 Co and 2 Si; C to 1 Co (×3)", "CO*": "C to 1 Co"}, "along_the_path": {"before": {"eV_against_the_top_on_the_structures_mesh": -0.19, "parting_Co1–C12_Å": 2.38, "bonded": "Co to 1 Co and 1 Si; C to 1 Co; C to 1 Co and 1 Si; O to 1 Co"}, "top": {"eV_against_the_top_on_the_structures_mesh": 0.0, "parting_Co1–C12_Å": 3.15, "bonded": "Co to 1 Si; C to 1 Co; C to 1 Co and 1 Si; O to 1 Co"}, "after": {"eV_against_the_top_on_the_structures_mesh": -1.41, "parting_Co1–C12_Å": 3.62, "bonded": "Co to 1 Co and 1 Si; C to 1 Co (×2)"}}, "at_the_top": {"bonds_to_the_slab_Å": {"Co1–Si(s)": [2.4], "C12–Co(s)": [1.75], "C14–Co(s)": [2.08], "C14–Si(s)": [2.43], "O15–Co(s)": [2.07]}, "own_bonds_Å": {"Co1–C2": 2.1, "Co1–C5": 2.02, "C2–C5": 1.41, "Co1–C7": 2.07, "C5–C7": 1.41, "Co1–C10": 1.77, "C10–O11": 1.15, "C12–O13": 1.16, "Co1–C14": 1.76, "C14–O15": 1.2}, "bader_charge_e": -0.55, "bader_charges_e": {"Co1": 0.49, "C2": -0.14, "C5": -0.09, "C7": -0.13, "C10": 0.95, "O11": -1.11, "C12": 0.83, "O13": -1.13, "C14": 0.64, "O15": -1.09}, "work_function_eV": {"clean": 4.79, "with_it": 4.59}, "d_band_centre_of_the_bonded_atoms_when_clean_eV": -1.05, "largest_move_of_a_slab_atom_Å": 0.21, "wavenumbers_cm-1": "44i 36 59 60 75 82 100 113 122 141 153 218 332 348 361 395 405 408 424 438 453 487 518 531 550 729 751 896 908 922 968 1010 1194 1213 1373 1452 1487 1698 1925 2005 2956 2999 3038 3087 3135", "structure_Å": "Co1 0.00 0.00 2.49; C2 0.35 -1.58 3.83; H3 0.20 -1.09 4.79; H4 1.26 -2.18 3.74; C5 -0.74 -1.82 2.98; H6 -0.66 -2.56 2.16; C7 -1.81 -0.90 2.95; H8 -2.09 -0.36 3.86; H9 -2.58 -0.99 2.19; C10 1.39 0.94 3.07; O11 2.19 1.65 3.49; C12 2.86 -1.04 1.71; O13 3.47 -1.14 2.69; C14 -0.77 1.49 1.95; O15 -1.16 2.61 2.10; Si(s) -0.06 0.09 0.09; Co(s) 2.14 -0.94 0.11; Co(s) -1.13 2.27 0.06"}}, "notes": ["Whatever has over nine atoms other than H is in a wider cell than the rest. Each energy is taken against its own cell's clean slab."], "doubts": ["Some of these results are doubtful; see the notes after them."], "notes_on_the_results": {"doubts": ["Co(CH2CHCH2)(CO)3* has a moment, but r²SCAN+rVV10 would make the whole slab a magnet. So that method ran without spin, and its energy includes rev-vdW-DF2's change with spin, of -0.00 eV."]}, "run_times": ["a search for a fragment's poses with the learned potential PET-MAD (143 atoms): 3,067 s on 16 vCPUs (AMD EPYC).", "a search for a step's saddles with the learned potential PET-MAD (143 atoms): 4,440 s on 16 vCPUs (AMD EPYC).", "rev-vdW-DF2 search for a saddle and its ends in our DFT code, with the learned potential PET-MAD choosing the steps, 3 runs (143 atoms): 1,013 to 7,426 s each on 16 vCPUs (AMD EPYC).", "rev-vdW-DF2 relaxation of a slab in our DFT code (128 atoms): 64 s on 16 vCPUs (AMD EPYC).", "rev-vdW-DF2 single point on a slab in our DFT code, with a search for lower electronic states, 3 runs (128 to 143 atoms): 55 to 2,335 s each on 16 vCPUs (AMD EPYC).", "r²SCAN+rVV10 single point on a slab in our DFT code, with a search for lower electronic states, 2 runs (128 to 143 atoms): 196 to 275 s each on 16 vCPUs (AMD EPYC).", "optB88-vdW single point on a slab in our DFT code, with a search for lower electronic states, 2 runs (128 to 143 atoms): 63 to 98 s each on 16 vCPUs (AMD EPYC).", "RPBE single point on a slab in our DFT code, with a search for lower electronic states, 2 runs (128 to 143 atoms): 44 to 79 s each on 16 vCPUs (AMD EPYC).", "searches for saddles and their ends with a learned potential, and not DFT (143 atoms): 56 s on one shared H100.", "rev-vdW-DF2 force constants of an adsorbate by finite differences in our DFT code, 3 runs (143 atoms): 1,130 to 1,488 s each on 16 vCPUs (AMD EPYC, Intel Xeon)."]}